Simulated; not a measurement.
{"formula": "GeSeS", "space_group": "P2_1/c", "property": "point defect", "of": {"defect": "Al on Ge's site"}, "method": {"name": "HSE06 supercell at one k-point, with the atoms held where r²SCAN+rVV10 left them after a search in PBEsol, and corrected for its size", "program": "VASP 6.6.1, with our DFT code for the band gap and the permittivities, and pydefect 0.10.1 for the correction", "known_error": "Only two deep acceptors' levels were checked, which were 0.06 and 0.13 eV deeper than measured; it binds localised holes less deeply than our study in r²SCAN, by up to 2 eV in the widest gaps."}, "notes": ["Charges from +1 to −1 were calculated, in a supercell of 48 atoms whose images lie 11.5 Å apart. There, at one mean-value k-point, away from Γ, VASP relaxed eleven defect structures with PBEsol, and then, with r²SCAN+rVV10, the best at each charge that the defect held. A relaxation stops, often at its first step in the second functional, once it is predicted to gain under 4 meV more in the first or 8 meV in the second, and that gain is counted. One that runs out of steps may have up to 50 meV left. The size correction (after Kumagai and Oba) uses a static permittivity of 5.7 to 8.2 by axis.", "Only the nearest neighbours are listed, so longer bonds may be left out.", "The remaining notes are on the crystal's structure and ground state.", "The gap in r²SCAN+rVV10 is typically 20 to 30% too narrow, by our tests."], "caution": "Some of these results are doubtful; see the notes after them.", "values": {"host_band_gap_eV": 2.61, "stable_charges": [0, -1], "further_charges_may_be_stable": true, "transition_levels": [{"charges": "0/-1", "above_valence_band_eV": 0.52, "below_conduction_band_eV": 2.09}]}, "structure": {"cell": {"a": 6.207, "b": 8.434, "c": 5.989, "beta": 99.86}, "sites": [["Ge", "4e", 0.1269, 0.1388, 0.1275], ["Se", "4e", 0.2529, 0.6076, 0.5073], ["S", "4e", 0.2533, 0.1385, 0.4985]], "relaxed_in": "r²SCAN+rVV10", "starting_structure": "a calculated one, made by putting other elements into a structure from the Materials Project or the Crystallography Open Database and relaxing it with the learned potential PET-OMat"}, "ground_state": {"method": "r²SCAN+rVV10", "program": "our DFT code", "energy_above_hull_meV_per_atom": 7, "magnetic_order": "none"}, "notes_on_the_results": {"notes": ["VASP then ran HSE06 on two of the defect's structures and on the perfect cell, with the atoms held. Those are the states that were stable in r²SCAN or might become so, and the hybrid hasn't tested any other charge. The valence-band top is the perfect cell's highest level, moved by r²SCAN's step from its k-point to the true top, and the gap of 2.6 eV is HSE06's by our DFT code.", "As the Fermi level rises through the gap, the defect's charge goes from 0 to −1. (0/−1) lies 0.52 eV above the valence-band top and 2.09 eV below the conduction-band bottom. No positive state was found to be stable in the gap (but no starting structure put a second hole into the first one's distortion).", "Counting from the valence-band top, the study from r²SCAN+rVV10's energies, in the same gap, has (0/−1) at 0.77 eV. That study's energy at a charge of 0 isn't plain r²SCAN's, whose self-interaction tends to spread a carrier. The trapped hole's energy is taken from its orbital, as calculated in the same structure without that carrier.", "At a charge of −1, it has 2 S at 2.24 Å and 2 Se at 2.40 Å, where Ge had 2 S at 2.23 Å and 2 Se at 2.37 Å. At a charge of 0, with one unpaired electron and 62% of the atoms' spin on one Se, it has 2 S at 2.23 Å and 2 Se at 2.39 to 2.49 Å, where Ge had 2 S at 2.23 Å and 2 Se at 2.37 Å.", "With self-interaction taken out, the study in r²SCAN traps a hole 0.77 eV from the valence-band top, at a charge of 0. Methods can differ by half an eV or more on such a carrier, even on one structure.", "HSE06 often makes so wide a gap too narrow, by a few tenths of an eV or, in the widest, by over 2 eV, so levels may lie further from one edge or both than is given, and one just inside the true gap may be missed."]}, "run_times": {"this_property": ["Our DFT code, r²SCAN single point, 2 runs (12 atoms): 9 s (36 k-points) and 17 s (126 k-points) on 4 vCPUs (AMD EPYC).", "Our DFT code, r²SCAN single point with band energies, 2 runs (12 atoms, 36 k-points): 8 s (bands at 56 k-points) and 12 s (bands at 95 k-points) on 16 vCPUs (AMD EPYC).", "Our DFT code, r²SCAN single point with band energies, 3 runs (12 atoms): from 13 s (36 k-points, bands at 30 k-points) to 17 s (60 k-points, bands at 4 k-points) on 4 vCPUs (AMD EPYC), summing to 46 s.", "Our DFT code, HSE06 single point with band energies (12 atoms, 45 k-points, bands at 6 k-points): 2.6 min on 16 vCPUs (AMD EPYC).", "Our DFT code, r²SCAN DFPT Γ-point phonons, permittivity and Born charges with their ground state (12 atoms, 60 k-points, further k-points of its own for the field's response): 53 s on 16 vCPUs (AMD EPYC).", "pydefect, finite-size charge corrections, 20 runs: 2 to 3 s each on 4 vCPUs (AMD EPYC), summing to 47 s.", "Its runs, timed or not, include those on the perfect crystal, and the semilocal search for the defect's structures."]}}